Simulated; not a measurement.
{"formula": "KDyO2", "space_group": "R-3m", "property": "Bader charges", "method": {"name": "r²SCAN, with Bader's analysis of the density", "program": "our DFT code", "known_error": "In our tests on ten compounds of lanthanides with 4f in the core, our DFT code's charge on the lanthanide was 0.03 to 0.08 e higher than VASP's, and no other element's differed by more."}, "notes": ["A Bader charge is not an oxidation state: in a salt it's usually smaller, and in an alloy it also counts how the atoms share the space.", "Our own script averages the atoms' charges, and gives any maximum of the density on a bond between two like atoms of a non-metal or metalloid to those atoms.", "The remaining notes are on the crystal's structure and ground state.", "Dy is calculated as trivalent, with its 4f electrons held in the core, so their moment and levels are left out. Its PAW file is pslibrary's, regenerated with an added f projector that was set by agreement with VASP.", "The gap in r²SCAN is usually too narrow, but the 4f levels that are left out, above all Pr's and Tb's, can really lie inside a wide gap, and make the real one narrower still."], "structure": {"cell": {"a": 3.453, "c": 18.583}, "sites": [["K", "3a", 0, 0, 0], ["Dy", "3b", 0, 0, 0.5], ["O", "6c", 0, 0, 0.2287]], "relaxed_in": "r²SCAN", "starting_structure": "a calculated one from the Materials Project"}, "values": {"mean_charges_e": {"K": 0.81, "Dy": 2.11, "O": -1.46}, "mean_basin_volumes_Å3": {"K": 18.5, "Dy": 13.8, "O": 15.8}}, "ground_state": {"method": "r²SCAN", "program": "our DFT code", "energy_above_hull_meV_per_atom": 0, "magnetic_order_without_4f_moments": "none"}, "run_times": {"this_property": ["Our DFT code, r²SCAN single point with Bader charges (4 atoms, 578 k-points): 7 s on 4 vCPUs (Intel Xeon)."]}}